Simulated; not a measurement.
{"formula": "BiTa7O19", "space_group": "P-6c2", "property": "point defect", "of": {"defect": "Sn on Bi's site"}, "method": {"name": "HSE06 supercell at one k-point, with the atoms held where r²SCAN left them after a search in PBEsol, and corrected for its size", "program": "VASP 6.6.1, with our DFT code for the band gap and the permittivities, and pydefect 0.10.1 for the correction"}, "notes": ["Charges from +1 to −1 were calculated, in a supercell of 162 atoms whose images lie 10.8 Å apart. There, at one mean-value k-point, away from Γ, VASP relaxed nine defect structures with PBEsol, and then, with r²SCAN, the best at each charge that the defect held. A relaxation stops, often at its first step in the second functional, once it is predicted to gain under 4 meV more in the first or 8 meV in the second, and that gain is counted. One that runs out of steps may have up to 50 meV left. The size correction (after Kumagai and Oba) uses a static permittivity of 40 to 75 by axis.", "Only the nearest neighbours are listed, so longer bonds may be left out.", "In such a compound of Bi and Ta, HSE06's gap may be too wide as well as too narrow, and the levels' depths err with it.", "The remaining notes are on the crystal's structure and ground state.", "With spin–orbit coupling a gap in r²SCAN is usually too narrow, so it needn't be nearer the real one than the gap without."], "caution": "The crystal's structure or ground state is in some doubt; see the notes after the results.", "structure": {"cell": {"a": 6.226, "c": 20.055}, "sites": [["Bi", "2a", 0, 0, 0], ["Ta", "2c", "1/3", "2/3", 0], ["Ta", "12l", 0.0266, 0.3341, 0.1564], ["O", "4g", 0, 0, 0.134], ["O", "4h", "1/3", "2/3", 0.1669], ["O", "6k", 0.0437, 0.2922, 0.25], ["O", "12l", 0.0991, 0.3832, 0.0571], ["O", "12l", 0.4209, 0.0875, 0.6537]], "relaxed_in": "r²SCAN", "starting_structure": "a measured one from the Crystallography Open Database"}, "values": {"host_band_gap_eV": 4.42, "stable_charges": [1, -1], "transition_levels": [{"charges": "+1/-1", "above_valence_band_eV": 2.48, "below_conduction_band_eV": 1.93}]}, "ground_state": {"method": "r²SCAN", "program": "our DFT code", "energy_above_hull_meV_per_atom": 0, "magnetic_order": "none"}, "notes_on_the_results": {"notes": ["VASP then ran HSE06 on three of the defect's structures and on the perfect cell, with the atoms held. Those are the states that were stable in r²SCAN or might become so, and the hybrid hasn't tested any other charge. The valence-band top is the perfect cell's highest level, moved by r²SCAN's step from its k-point to the true top, and the gap of 4.4 eV is HSE06's by our DFT code. These values leave out spin–orbit coupling, which narrows the ground state's gap by 0.31 eV.", "As the Fermi level rises through the gap, the defect's charge goes from +1 to −1. (+1/−1) lies 2.48 eV above the valence-band top and 1.93 eV below the conduction-band bottom. It takes more than one electron at once (negative U), and there the charge 0 lies 0.46 eV higher.", "Counting from the valence-band top, the study from r²SCAN's energies, in the same gap, has (+1/−1) at 2.46 eV.", "At a charge of −1, it has 8 O at 2.45 to 2.73 Å, where Bi had 8 O at 2.43 to 2.69 Å. At a charge of +1, it has 6 O at 2.17 Å, where Bi had 8 O at 2.43 to 2.69 Å (of which 2 O are now 2.94 Å away).", "The remaining notes are on the crystal's structure and ground state.", "The ground state's band edges weren't searched for again with spin–orbit coupling, so its gap with that may be too wide.", "Without spin–orbit coupling, a wide gap in r²SCAN of an oxide of Bi is typically within about 10% of the measured edge of absorption."], "on_the_method": {"known_error": "Twenty donors' levels were 0.13 eV from measured ones on average, but the eight deeper than 0.1 eV were 0.3 off and the worst 1.2."}}, "run_times": {"this_property": ["Our DFT code, r²SCAN single point (54 atoms, 32 k-points): 49 s on 4 vCPUs (AMD EPYC).", "Our DFT code, HSE06 single point with band energies (54 atoms, 9 k-points, bands at 1 k-point): 3.2 min on 16 vCPUs (AMD EPYC).", "Our DFT code, r²SCAN single point with band energies (54 atoms, 50 k-points, bands at 4 k-points): 45 s on 4 vCPUs (Intel Xeon 6975P-C).", "Our DFT code, r²SCAN DFPT Γ-point phonons, permittivity and Born charges with their ground state (54 atoms, 32 k-points, further k-points of its own for the field's response): 8.1 min on 16 vCPUs (AMD EPYC).", "pydefect, finite-size charge corrections, 10 runs: 2 to 4 s each on 4 vCPUs, summing to 31 s.", "Its runs, timed or not, include those on the perfect crystal, and the semilocal search for the defect's structures."]}}